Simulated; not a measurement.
{"property": "XPS core-level shifts at a defect", "host": "β-Ga₂O₃", "formula": "Ga2O3", "space_group": "C2/m", "defect": "Be on a site of Ga next to C on a site of O", "symbol": "Be_Ga–C_O(+1)", "charge": 1, "series": ["Core-level shifts of Be in β-Ga₂O₃", "Core-level shifts of C in β-Ga₂O₃", "Core-level shifts of the host's atoms around a guest on a site of Ga next to C on a site of O in β-Ga₂O₃"], "method": "Every value is calculated by DFT, and not measured, in the plane-wave PAW program VASP 6.6.1. The cell has 170 sites, on a lattice from r²SCAN in our DFT code, with one mean-value k-point, a cutoff of 410 eV, a finer grid for the density than usual and the PAW files Be_GW, C, Ga_d_GW and O. The start is the lowest state of this charge in an earlier search of many sites, shapes and spins, in r²SCAN and HSE06. Its relaxation is in the meta-GGA r²SCAN, as a closed shell. That state's bonds, charges and core levels are used to choose at most three atoms, within 5.5 Å of the defect. On that structure, r²SCAN, the screened hybrid HSE06 and the GGA PBEsol give each one's binding energy as the difference of two total energies (ΔSCF), without and with a whole core hole. Its electron leaves the cell, the valence electrons relax, and the atoms and the other core electrons are held. The hole has no spin, and there is no spin–orbit coupling. Such an energy holds a constant of the PAW file, so only its shift is given, from a reference in the same supercell. Our own code aligns each cell with the perfect one by its far atoms' core levels, and takes out the potential of a charged defect's images, as Kumagai and Oba's point charges (Phys. Rev. B 89, 195205) in the crystal's calculated static permittivity. Bader charges are from critic2, with the smooth valence density summed in the whole density's basins, so they can differ from all-electron ones. The warm-ups start from neutral atoms' density, which in a charged cell draws a harmless warning from VASP's mixer (BRMIX).", "definitions": "A positive shift is to a higher binding energy. It's that between two peaks of one sample, with one Fermi level, in the limit of few defects. A defect that moves the Fermi level also moves all the peaks together, which isn't counted. A charged defect's own potential is counted, with no screening by free carriers or by a nearby defect of the other sign. The initial-state part is from the Kohn–Sham core level in the ground state, and the screening part is the rest, which is negative where the electrons screen the hole better than at the reference. The final state is the one that an SCF with a closed shell reached, and there are no satellites, widths or intensities. Few atoms lie beside a dilute defect, so a shift doesn't show that its peak could be seen. A small v is a vacancy.", "lab_check": "This method missed its lab check, whose mark was a mean miss of 25%. On 36 shifts of a host's atom with one or two known bonds changed, r²SCAN's mean miss was 0.63 eV, or 56% of the measured shifts' mean size (59% in HSE06 and 52% in PBEsol). Of the 34 that were measured at 0.3 eV or more, it gave 33 the right sign and 1 almost no shift, but it gave the smaller shift of Si–H in silicon the wrong sign. All are lines of O, C, Si, Ge or As, so no metal's line was checked, and none was measured at a lone defect in a bulk crystal. They are of the same bond at a surface, at an interface or in a film, where its strain, screening and charge differ. Our shift was too large in 13 of the 14 where our defect was charged (mostly O–H), and too small in 15 of the 22 where it was neutral. On 6 shifts between two forms of a guest, mostly in heavily doped or implanted samples, r²SCAN's mean miss was 2.55 eV (89%), with every sign right. Most of that miss is from two shifts in SiO₂ between forms of opposite charge, which it made about 2.5 times too large.", "known_error": "In our tests in r²SCAN, a cell about twice as large moved 35 shifts at 16 charged defects by a mean 0.02 eV (1.5% of their mean size) and at most 0.08, and 12 shifts at 6 neutral ones by a mean 0.04 eV (6%) and at most 0.15, at a deep defect in silicon. A cutoff of 600 eV with harder PAW files for the light elements moved 20 shifts by a mean 0.01 eV (0.7%). Like atoms' core levels in the perfect cells differ by up to 0.04 eV, and mostly by under 0.01, so a shift of under 0.1 eV means little. Searching 61 defects again, with three times the random moves, found a lower state at 7 of their 183 stable charges (4%).", "notes": ["For Be 1s, r²SCAN's initial-state shifts are rough, and so are its screening parts. The whole shifts aren't affected."], "lines": [{"line": "Be 1s", "atom": "Be1", "which": "the defect's own Be", "neighbours_in_r²SCAN": "2 O at 1.52 to 1.55 Å and 1 C at 1.68 Å", "Bader_charge_in_r²SCAN_e": 1.69, "against": "the line of Be_Ga(-1) in the same crystal", "shift_eV": {"r²SCAN": -0.12, "HSE06": -0.1, "PBEsol": -0.08}, "agreement_between_methods": "The three methods don't settle the sign, as at least one is within 0.1 eV of zero. They span 0.04 eV.", "parts_in_r²SCAN_eV": {"initial_state": 0.0, "screening": -0.12}, "alignment_and_images_included_in_r²SCAN_eV": 0.58, "reference_sites_in_r²SCAN": [{"neighbours": "4 O at 1.65 to 1.83 Å", "Bader_charge_e": 1.74}]}, {"line": "C 1s", "atom": "C2", "which": "the defect's own C", "neighbours_in_r²SCAN": "1 O at 1.28 Å, 1 Be at 1.68 Å and 1 Ga at 2.04 Å", "Bader_charge_in_r²SCAN_e": 0.04, "against": "the line of C_i(+4) in the same crystal", "note": "With the hole the lowest empty level lies only 0.16 eV in r²SCAN above the highest filled one, at this k-point. So some charge may have fallen towards that hole, or another final state may lie close by, and this shift is less sure. With the hole in the reference the lowest empty level lies only 0.03 eV in r²SCAN above the highest filled one, at this k-point, and the far atoms feel only part of the charge that they do of a hole in the perfect crystal (50% in r²SCAN). So some charge may have fallen towards that hole, or another final state may lie close by, and this shift is less sure.", "shift_eV": {"r²SCAN": -6.38, "HSE06": -6.61}, "no_value": {"PBEsol": "Its reference gave no value. With the core hole, the far atoms feel about half of the usual charge or less, by a rough test of ours. So unless a filled defect level is only polarised, the valence band may have given the defect much of an electron, leaving a hole spread over the cell, whose energy this cell can't give."}, "agreement_between_methods": "The two methods agree on the sign. They span 0.23 eV, or 4% of their mean size.", "parts_in_r²SCAN_eV": {"initial_state": -5.91, "screening": -0.47}, "alignment_and_images_included_in_r²SCAN_eV": -0.99, "reference_sites_in_r²SCAN": [{"neighbours": "3 O at 1.29 to 1.30 Å", "Bader_charge_e": 2.3}]}, {"line": "O 1s", "atom": "O3", "which": "the O whose bonds the defect changes most, or one of several such, which is on or near a site of its own, 1.3 Å from the nearest part of the defect", "neighbours_in_r²SCAN": "1 C at 1.28 Å and 1 Ga at 1.97 Å", "Bader_charge_in_r²SCAN_e": -1.22, "against": "the line of O on the same kind of site in the perfect crystal", "shift_eV": {"r²SCAN": 2.18, "HSE06": 2.23, "PBEsol": 2.12}, "shift_from_the_mean_line_of_all_its_sites_eV": {"r²SCAN": 1.96, "HSE06": 2.0, "PBEsol": 1.9}, "agreement_between_methods": "The three methods agree on the sign. They span 0.11 eV, or 5% of their mean size.", "parts_in_r²SCAN_eV": {"initial_state": 2.17, "screening": 0.01}, "alignment_and_images_included_in_r²SCAN_eV": 0.22, "reference_sites_in_r²SCAN": [{"share": 0.33, "neighbours": "4 Ga at 1.87 to 2.08 Å", "Bader_charge_e": -1.31, "shift_from_the_mean_eV": 0.1}, {"share": 0.33, "neighbours": "3 Ga at 1.84 to 1.94 Å", "Bader_charge_e": -1.3, "shift_from_the_mean_eV": 0.12}, {"is_this_atom's": true, "share": 0.33, "neighbours": "3 Ga at 1.84 to 1.94 Å", "Bader_charge_e": -1.3, "shift_from_the_mean_eV": -0.22}]}], "structure_in_r²SCAN": {"shape": "One Be lies 0.79 Å from a 4-fold site of Ga, with 2 O at 1.52 to 1.55 Å and 1 C at 1.68 Å. One C lies between the sites, with 1 O at 1.28 Å, 1 Be at 1.68 Å and 1 Ga at 2.04 Å. A 3-fold site of O is empty, 2.16 Å from the Be and 1.25 Å from the C. Those two atoms are 1.68 Å apart. Of the host's other atoms, these have drawn apart: Ga–O from 1.94 to 2.55 Å. The empty site of O is of kind 2 of 3, which has 3 Ga at 1.84 to 1.94 Å in the perfect crystal. The site of Ga that holds Be is of kind 1 of 2, which has 4 O at 1.84 to 1.87 Å in the perfect crystal.", "largest_force_eV_per_Å": 0.03, "triplet_above_the_closed_shell_at_this_structure_and_k_point_eV": 1.17, "nearest_and_most_shifted_atoms": {"columns": "atom, x, y and z (Å from the defect's middle), Bader charge (e), and initial-state shift (eV; Be 1s, C 1s, Ga 2p and O 1s) from its own site in the perfect crystal, or for one of the defect's own atoms from its reference", "rows": ["Be1 -0.368 1.050 0.504 +1.69 +0.00", "C2 -0.236 -0.216 -0.598 +0.04 -5.91", "O3 -0.611 0.230 -1.739 -1.22 +2.17", "O4 0.538 2.244 0.249 -1.44 -0.18", "O5 -1.713 0.808 1.229 -1.43 -0.13", "Ga6 -0.448 -2.225 -0.332 +1.67 +0.21", "Ga7 2.730 -0.835 0.459 +1.93 +0.82", "O8 0.047 -0.819 2.662 -1.30 +0.50", "O9 0.011 2.195 2.909 -1.30 +0.22", "O10 2.721 0.633 -0.726 -1.28 +0.63", "O11 2.796 -2.311 -0.734 -1.29 +0.57", "Ga12 -0.420 3.735 -0.189 +1.92 +0.12", "Ga13 -0.487 -1.016 -3.264 +1.99 +0.27", "O14 -0.945 -2.494 -2.099 -1.30 -0.11", "O15 2.354 -2.296 1.792 -1.30 +0.50", "O16 2.352 0.640 1.800 -1.30 +0.48", "O17 1.376 2.172 -2.749 -1.29 +0.53", "Ga18 -0.448 2.293 -3.234 +1.97 +0.77", "O19 -0.312 0.672 -4.454 -1.30 +0.53"]}, "references": {"Be_Ga(-1)": "One Be lies on a 4-fold site of Ga, with 4 O at 1.65 to 1.83 Å. The site of Ga that holds Be is of kind 1 of 2, which has 4 O at 1.84 to 1.87 Å in the perfect crystal.", "C_i(+4)": "One C lies between the sites, with 3 O at 1.29 to 1.30 Å. Of the host's other atoms, these have drawn apart: Ga–O from 1.94 to 2.81 Å and Ga–O from 1.94 to 2.80 Å."}, "primitive_cell_Å": ["0.0000 3.0398 0.0000", "-1.3888 0.0000 5.6410", "6.1283 -1.5199 0.0022"], "supercell_matrix": [[-2, -2, -1], [-4, 1, 0], [1, -1, -2]], "nearest_image_Å": 12.6}, "run_times": ["r²SCAN relaxation in VASP, with core levels and a triplet's single point, 3 runs (170 to 171 atoms): 2,026 to 2,735 s each on 16 vCPUs (AMD EPYC, Intel Xeon).", "r²SCAN relaxation of the perfect cell in VASP, with core levels (170 atoms): 1,010 s on 16 vCPUs (AMD EPYC).", "r²SCAN single point in VASP, and its Bader charges in critic2, 4 runs (170 to 171 atoms): 592 to 708 s each on 16 vCPUs (AMD EPYC, Intel Xeon).", "r²SCAN single points without a core hole and with each, in VASP, from a semilocal warm-up, 4 runs (170 to 171 atoms): 1,304 to 2,211 s each on 16 vCPUs (AMD EPYC, Intel Xeon).", "HSE06 single point without a core hole, in VASP, from a semilocal warm-up, 4 runs (170 to 171 atoms): 1,818 to 3,239 s each on 16 vCPUs (AMD EPYC, Intel Xeon).", "HSE06 single point with a core hole, in VASP, from a semilocal warm-up, 8 runs (170 to 171 atoms): 2,229 to 4,410 s each on 16 vCPUs (AMD EPYC, Intel Xeon).", "PBEsol single points without a core hole and with each, in VASP, from a semilocal warm-up, 4 runs (170 to 171 atoms): 457 to 1,215 s each on 16 vCPUs (AMD EPYC, Intel Xeon).", "PBEsol single point without a core hole, in VASP, from a semilocal warm-up (170 atoms): 371 s on 16 vCPUs (AMD EPYC)."]}